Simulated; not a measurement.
{"formula": "DyNiSn", "space_group": "P-62m", "property": "orbital make-up of the electronic states", "method": {"name": "r²SCAN, with Löwdin's projections of the states", "program": "our DFT code", "known_error": "In our tests on 61 crystals, our DFT code and VASP agreed within 0.05 eV on a centre and 1 point on a share nine times in ten, but another choice of orbitals often changes a share by 10 to 60% of itself, and typically moves a centre by 0.1 eV, or by 0.3 for an early metal's d and 0.7 for a metal's p."}, "notes": ["Our DFT code projects the states on free atoms' orbitals, made orthogonal by Löwdin's method, and our own script averages over energy, so counts and shares are approximate.", "A shell's centre is the mean energy of the middle 80% of its filled states, over all its element's atoms, and its marks are the means around their 10% and 90% points. Its count includes its share of the bonds, so a formally empty shell has one too.", "Energies are from the Fermi level, and states are counted down to −12 eV, or −17 for Dy 5d, Sn 5s and Sn 5p. A shell may have gaps between its marks, so its centre is a mean and needn't be a level. Weight in a distant band can pull a mark far out, and the centre too.", "Densities of states are of both spins, and are converged to about 5%, except beside narrow peaks and in dips. Those at the Fermi level are averaged over about 0.1 eV, so beside a steep edge they take in its tail.", "The rest of the states lies in shells that aren't named, such as most elements' outer s, or in no orbital, as between the atoms. Most metals' empty p shells aren't projected on, so their neighbours' counts and shares take in part of that weight.", "The d shell of Dy is wide enough to take in part of the neighbours' states, so its weight in the filled states and at the Fermi level can be too high.", "These states are calculated without spin–orbit coupling, which would split Sn 5p.", "The remaining notes are on the crystal's structure and ground state.", "Dy is calculated as trivalent, with its 4f electrons held in the core, so their moment and levels are left out. Its PAW file is pslibrary's, regenerated with an added f projector that was set by agreement with VASP.", "The ground state's values with spin–orbit coupling are our DFT code's without it, plus the changes that VASP finds in r²SCAN, since our DFT code can't add it with our PAW files that hold 4f electrons in the core."], "values": {"filled_shells": {"Dy 5d": {"electrons_per_atom": 2.3, "centre_eV": -2.4, "lower_mark_eV": -6.3, "upper_mark_eV": -0.5}, "Ni 3d": {"electrons_per_atom": 8.9, "centre_eV": -1.85, "lower_mark_eV": -2.8, "upper_mark_eV": -1.1}, "Sn 5s": {"electrons_per_atom": 1.3, "centre_eV": -7.92, "lower_mark_eV": -9.8, "upper_mark_eV": -4.3}, "Sn 5p": {"electrons_per_atom": 3.0, "centre_eV": -2.95, "lower_mark_eV": -5.7, "upper_mark_eV": -0.7}}, "states_at_the_fermi_level_per_eV_per_atom": 0.35, "mean_states_per_eV_per_atom_in_ranges_from_the_fermi_level": {"−1.5 to 0 eV": 0.81, "−0.3 to 0 eV": 0.4, "0 to 0.3 eV": 0.32, "0 to 1.5 eV": 0.48}, "shares_at_the_fermi_level_percent": {"Dy 5d": 35, "Ni 3d": 29, "Sn 5p": 18, "Sn 5s": 2, "the rest": 16}, "states_at_the_fermi_level_per_eV_per_atom_of_its_element": {"Dy 5d": 0.36, "Ni 3d": 0.3, "Sn 5s": 0.023, "Sn 5p": 0.18}}, "structure": {"cell": {"a": 7.222, "c": 3.913}, "sites": [["Dy", "3f", 0.4088, 0, 0], ["Ni", "1a", 0, 0, 0], ["Ni", "2d", "1/3", "2/3", 0.5], ["Sn", "3g", 0.7443, 0, 0.5]], "relaxed_in": "r²SCAN", "starting_structure": "a calculated one from the Open Quantum Materials Database"}, "ground_state": {"method": "r²SCAN", "program": "our DFT code", "energy_above_hull_meV_per_atom": 11, "magnetic_order_without_4f_moments": "none"}, "notes_on_the_results": {"notes": ["Within 1.5 eV of the Fermi level the density of states, per eV and atom and averaged over about 0.1 eV, is highest (1.61) at the lower end of that range. Within 1.5 eV of the Fermi level it is lowest (0.30) at +0.35 eV.", "The remaining notes are on the crystal's structure and ground state.", "The crystal lies 11 meV per atom above another structure of this formula, a measured one (COD 1525178) in space group Pnma."]}, "run_times": {"this_property": ["Our DFT code, r²SCAN single point with density of states (9 atoms, 324 k-points, 2,057-point k-mesh for the density of states): 28 s on 16 vCPUs (AMD EPYC)."]}}